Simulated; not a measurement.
{"formula": "ScZr3Pd12", "space_group": "P4/mmm", "property": "orbital make-up of the electronic states", "method": {"name": "r²SCAN, with Löwdin's projections of the states", "program": "our DFT code", "known_error": "In our tests on 61 crystals, our DFT code and VASP agreed within 0.05 eV on a centre and 1 point on a share nine times in ten, but another choice of orbitals often changes a share by 10 to 60% of itself, and typically moves a centre by 0.1 eV, or by 0.3 for an early metal's d and 0.7 for a metal's p."}, "notes": ["Our DFT code projects the states on free atoms' orbitals, made orthogonal by Löwdin's method, and our own script averages over energy, so counts and shares are approximate.", "A shell's centre is the mean energy of the middle 80% of its filled states, over all its element's atoms, and its marks are the means around their 10% and 90% points. Its count includes its share of the bonds, so a formally empty shell has one too.", "Energies are from the Fermi level, and states are counted down to −12 eV, or −17 for Sc 3d and Zr 4d. A shell may have gaps between its marks, so its centre is a mean and needn't be a level. Weight in a distant band can pull a mark far out, and the centre too.", "Densities of states are of both spins, and are converged to about 5%, except beside narrow peaks and in dips. Those at the Fermi level are averaged over about 0.1 eV, so beside a steep edge they take in its tail.", "The d shell of Sc is wide enough to take in part of the neighbours' states, so its weight in the filled states and at the Fermi level can be too high."], "caution": "Some of these results are doubtful; see the notes after them.", "structure": {"cell": {"a": 3.99, "c": 15.966}, "sites": [["Sc", "1a", 0, 0, 0], ["Zr", "1b", 0, 0, 0.5], ["Zr", "2g", 0, 0, 0.2464], ["Pd", "1c", 0.5, 0.5, 0], ["Pd", "1d", 0.5, 0.5, 0.5], ["Pd", "2h", 0.5, 0.5, 0.2508], ["Pd", "4i", 0, 0.5, 0.1255], ["Pd", "4i", 0, 0.5, 0.3752]], "relaxed_in": "r²SCAN", "starting_structure": "a calculated one from the Alexandria database"}, "values": {"filled_shells": {"Sc 3d": {"electrons_per_atom": 1.7, "centre_eV": -2.85, "lower_mark_eV": -4.9, "upper_mark_eV": -0.7}, "Zr 4d": {"electrons_per_atom": 2.8, "centre_eV": -3.42, "lower_mark_eV": -5.4, "upper_mark_eV": -0.9}, "Pd 4d": {"electrons_per_atom": 9.3, "centre_eV": -3.39, "lower_mark_eV": -5.1, "upper_mark_eV": -1.5}}, "states_at_the_fermi_level_per_eV_per_atom": 0.086, "mean_states_per_eV_per_atom_in_ranges_from_the_fermi_level": {"−1.5 to 0 eV": 0.62, "−0.3 to 0 eV": 0.11, "0 to 0.3 eV": 0.072, "0 to 1.5 eV": 0.64}, "shares_at_the_fermi_level_percent": {"Zr 4d": 29, "Pd 4d": 13, "Sc 3d": 7, "the rest": 51}, "states_at_the_fermi_level_per_eV_per_atom_of_its_element": {"Sc 3d": 0.097, "Zr 4d": 0.13, "Pd 4d": 0.015}}, "ground_state": {"method": "r²SCAN", "program": "our DFT code", "energy_above_hull_meV_per_atom": 0, "magnetic_order": "none"}, "notes_on_the_results": {"notes": ["Within 1.5 eV of the Fermi level the density of states, per eV and atom and averaged over about 0.1 eV, is highest (1.97) at the upper end of that range. Within 1.5 eV of the Fermi level it is lowest (0.041) at +0.60 eV.", "The rest of the states lies in shells that aren't named, such as most elements' outer s, or in no orbital, as between the atoms. At the Fermi level it is so large that the named shells are a poor description. Most metals' empty p shells aren't projected on, so their neighbours' counts and shares take in part of that weight."]}, "run_times": {"this_property": ["Our DFT code, r²SCAN single point with density of states (16 atoms, 243 k-points, 1,445-point k-mesh for the density of states): 51 s on 16 vCPUs (Intel Xeon)."]}}